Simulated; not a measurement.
{"formula": "Sc3ZnN", "space_group": "Imma", "property": "plasma frequency and Fermi velocity", "method": {"name": "r²SCAN", "program": "The DFT code and BoltzTraP2 26.3.1", "known_error": "In our tests on 28 metals, its plasma frequencies missed the measured ones by 13% in the median and were mostly too high, most of all in the magnets Fe and FeSn, at 1.7 and 2.6 times the measured."}, "notes": ["BoltzTraP2 interpolated the bands from 3736 irreducible k-points. The sums over the Fermi surface are at 300 K, without spin–orbit coupling. The plasma frequency is Drude's, unscreened. All electrons are taken to have one mean free path λ, which isn't calculated. Correlations that make electrons heavier are left out."], "caution": "Some of these results are doubtful; see the notes after them.", "values": {"plasma_frequency_eV": 0.82, "rms_fermi_velocity_1e5_m_per_s": 2.11, "resistivity_times_mean_free_path_1e-16_ohm_m2": 164, "lowest_plasma_frequency_eV": 0.65, "highest_plasma_frequency_eV": 0.97, "resistivity_times_mean_free_path_along_best_axis_1e-16_ohm_m2": 128, "resistivity_times_mean_free_path_along_worst_axis_1e-16_ohm_m2": 229}, "structure": {"cell": {"a": 6.21, "b": 8.728, "c": 6.176}, "sites": [["Sc", "4e", 0, 0.25, 0.0558], ["Sc", "8g", 0.25, 0.5282, 0.25], ["Zn", "4e", 0, 0.25, 0.5043], ["N", "4a", 0, 0, 0]], "relaxed_in": "r²SCAN", "starting_structure": "a calculated one from the Alexandria database"}, "ground_state": {"method": "r²SCAN", "program": "dft", "energy_above_hull_meV_per_atom": 0, "magnetic_order": "none"}, "notes_on_the_results": {"notes": ["The plasma frequency is 0.97 eV along c, 0.80 along a and 0.65 along b, with a root mean square of 0.82.", "The resistivity times λ is 128 × 10⁻¹⁶ Ω m² along c, 164 along a and 229 along b, with a harmonic mean of 164.", "In this method it has few carriers, whose number rests on a slight overlap of the bands, so these figures are only rough.", "The remaining notes are on the crystal's structure and ground state.", "The ground state's bands, in r²SCAN, touch or overlap only slightly, and that functional can close a real gap."]}, "run_times": {"this_property": ["r²SCAN single point with band energies (10 atoms, 300 k-points, bands at 77 k-points): 14 s on 4 vCPUs (AMD EPYC).", "r²SCAN single point with band energies, 9 runs (10 atoms, 300 k-points): from 9 s (bands at 206 k-points) to 37 s (bands at 1,868 k-points) on 16 vCPUs, summing to 2.9 min.", "BoltzTraP2, band interpolation and Boltzmann transport, 4 runs (10 atoms, 5 bands): from 3 s (77 irreducible k-points) to 11 s (1,331 irreducible k-points) on 4 vCPUs (AMD EPYC), summing to 21 s.", "BoltzTraP2, band interpolation and Boltzmann transport (10 atoms, 5 bands, 3,736 irreducible k-points): 49 s on 32 vCPUs (AMD EPYC).", "Together these used 75 vCPU-minutes."]}}